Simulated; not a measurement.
{"material": "amorphous SiO₂/largely crystalline HfO₂ with an oxide layer of 75% W and 25% Ge", "family": "dipole layers between amorphous silica and largely crystalline hafnia", "design": {"dopant": "W", "codopant": "Ge", "share": 25}, "added_cations_1e14_per_cm2": {"Ge": 1.81, "W": 5.44}, "method": "Learned potentials made this structure. NEP89 quenched the two films, and PET-MAD relaxed them, and then, with every mass set to 25 u, melted the middle of the stack at 5000 K, held it at 3200 K for 4.5 ps, cooled it to 1400 K in 9 ps and then to 100 K, and relaxed it. r²SCAN at 500 eV (PAW, Γ point, dipole correction) then relaxed it for up to 12 steps, towards 0.12 eV/Å. Atoms tagged 0 stayed where the potentials put them, and those tagged 2 moved as one body. The undoped stacks' and crystalline oxides' values were calculated beforehand in the DFT code, with the same PAW files. A threshold shift is the vacuum step of a blank, which is the same stack with a layer of HfO₂, less this stack's.", "check_against_measurements": "This method missed its check: for six elements, differences between mean shifts were 0.32 V off, where 0.25 was allowed and predicting no change gives 0.44. That supports a large change's direction, and not its size. The other quantities are unchecked. No measured shift was compared for Ge. No measured shift was compared for W.", "limits": "There is no silicon channel, gate metal or fixed charge, and the layer was put at the interface by hand. The potentials have no explicit long-range electrostatics. PET-MAD's energies favour large dipoles more than r²SCAN's do, so it probably exaggerates differences between layers. The slab's free faces can set its gap. The melt's height is fixed by an assumed volume for each oxide, which the added thickness mostly repeats.", "note": "This is one small glass. Its step scatters from glass to glass by 0.6 to 1.2 V, depending on the layer, so only the mean of many is a prediction. A state's shares are as the DFT code divides it among the atoms, and another division would give other shares.", "zero_of_the_shifts": "The blank only adds HfO₂ to HfO₂, which should shift nothing, yet its vacuum step lies 0.26 ± 0.05 V from that of the stack with no layer, for an unknown cause. So the zero of these shifts is unsure by about that much, and those from the blank were mostly more negative than the measured ones.", "threshold_shift_of_all_cells_V": {"mean": -0.291, "standard_error": 0.09, "cells": 120, "mean_from_the_stack_with_no_layer": -0.028}, "r2SCAN": {"vacuum_step_hafnia_less_silica_eV": -0.956, "slab_gap_eV": 2.622, "highest_filled_state_shares": {"O": 0.96, "Si": 0.0, "Hf": 0.04, "W": 0.0, "Ge": 0.0}, "lowest_empty_state_shares": {"O": 0.4, "Si": 0.0, "Hf": 0.04, "W": 0.55, "Ge": 0.01}, "threshold_shift_V": -0.652, "largest_force_left_eV_per_angstrom": 0.05, "dopants": {"Ge": {"effective_coordination_number": 3.96, "oxygen_bond_angstrom": 1.747, "share_of_its_oxygens_on_Si": 0.0, "share_of_its_oxygens_on_Hf": 0.75}, "W": {"effective_coordination_number": 4.47, "oxygen_bond_angstrom": 1.833, "share_of_its_oxygens_on_Si": 0.07, "share_of_its_oxygens_on_Hf": 0.59}}, "Si_O_Si_bridges": 47, "oxygens_on_one_Si": 2, "O_O_bonds": 0}, "structure_from_the_learned_potentials": {"cell_angstrom": [10.5, 10.5, 30.0], "elements": "O O O Si O Si O Si O O O Si Si O Si O Si O O Si O O O Si Si O O O Si Si O Si O Si O Si O Si O Si O O Si O Si O O O O Si O O O O O O O O O O Si O Si O Si O O O O O Si O Hf Hf O Hf O O O O O O Hf O Hf Hf O Hf O Hf O O O O O Hf Hf Hf O O Hf O Hf O O O O Hf Hf O O O Hf O O O Hf O O Hf O O O Hf O O O O O O Hf O Hf O O O Hf O O Hf O O Hf O W O O W O O W O O W O O W O W O Ge Ge O O O O O O O O O O O O", "tags": "111010011010001111101001000000111001010101100100101101010011110010001110222112122122121111221112111212121121212122121122212221212111212212121221111111111111111111111111111111", "positions_angstrom": [[2.627, 5.66, 9.754], [4.066, 1.418, 11.747], [4.548, 0.162, 9.607], [3.048, 6.274, 8.318], [5.711, 6.147, 9.894], [3.704, 4.766, 5.853], [3.866, 1.414, 7.363], [4.594, 0.008, 11.213], [0.679, 9.606, 12.044], [5.513, 8.206, 5.238], [6.464, 5.005, 12.003], [8.765, 9.824, 6.171], [5.03, 0.634, 8.18], [2.208, 0.648, 5.414], [2.039, 9.11, 11.278], [6.127, 10.152, 11.624], [5.678, 7.378, 8.838], [8.516, 8.743, 11.343], [8.536, 1.598, 9.655], [8.962, 6.721, 6.362], [4.027, 6.276, 11.918], [8.94, 5.704, 7.642], [10.147, 10.12, 5.326], [2.539, 6.152, 11.292], [7.987, 1.631, 8.157], [7.657, 6.452, 5.391], [0.04, 3.918, 8.799], [5.44, 9.821, 7.289], [5.764, 9.775, 5.682], [8.961, 4.293, 8.438], [3.556, 9.394, 11.791], [6.912, 8.788, 11.182], [0.945, 1.505, 8.862], [3.611, 1.467, 5.763], [2.461, 5.691, 5.25], [5.584, 6.259, 11.516], [8.666, 0.412, 7.361], [8.967, 1.996, 11.157], [1.766, 6.825, 7.497], [0.895, 10.393, 8.912], [6.324, 6.992, 7.436], [7.874, 4.355, 9.695], [3.88, 2.892, 11.132], [6.371, 1.542, 8.23], [6.106, 6.777, 5.83], [9.138, 0.637, 11.979], [8.414, 3.063, 7.508], [5.112, 5.533, 5.427], [2.081, 9.786, 9.812], [1.471, 6.856, 5.888], [6.482, 8.559, 9.606], [10.061, 9.899, 9.693], [4.819, 0.511, 5.086], [3.682, 3.707, 12.542], [8.879, 8.308, 6.767], [5.316, 3.317, 10.438], [3.632, 4.993, 7.473], [3.628, 3.132, 5.44], [1.778, 7.541, 11.224], [10.44, 2.711, 11.073], [9.738, 9.802, 11.291], [6.264, 7.6, 12.056], [1.202, 9.896, 5.833], [1.726, 8.403, 5.353], [6.831, 3.878, 10.893], [1.096, 9.805, 7.437], [4.09, 7.516, 8.516], [7.354, 10.024, 5.354], [7.724, 2.825, 11.758], [2.481, 3.041, 10.255], [0.901, 2.858, 9.752], [10.402, 6.494, 5.62], [4.142, 9.375, 24.48], [9.398, 9.37, 24.492], [5.288, 0.622, 24.914], [3.279, 9.659, 20.846], [8.878, 2.315, 17.11], [0.362, 2.37, 23.095], [9.718, 1.481, 19.723], [5.614, 5.874, 23.095], [5.284, 4.125, 24.909], [4.033, 1.083, 20.687], [4.138, 5.872, 24.479], [8.144, 2.371, 22.909], [8.877, 8.117, 17.225], [1.479, 0.622, 23.377], [6.937, 4.129, 21.263], [0.455, 10.112, 19.417], [1.502, 2.882, 19.128], [5.686, 5.728, 20.633], [0.365, 9.372, 23.097], [8.14, 5.874, 22.908], [2.428, 9.06, 19.157], [1.444, 4.143, 21.316], [4.216, 4.384, 20.705], [1.474, 7.621, 23.373], [5.431, 1.035, 19.144], [2.984, 2.91, 20.629], [6.633, 7.504, 21.31], [2.848, 0.627, 24.852], [1.511, 0.917, 15.506], [0.041, 7.617, 24.907], [2.806, 7.068, 18.261], [5.284, 7.623, 24.91], [9.204, 3.816, 19.432], [7.071, 0.639, 21.155], [8.102, 0.623, 24.87], [5.625, 8.488, 18.145], [4.139, 2.372, 24.482], [6.899, 2.268, 19.14], [2.887, 5.869, 22.89], [5.293, 9.545, 19.93], [1.476, 4.12, 23.374], [2.893, 9.383, 22.892], [4.096, 2.565, 18.626], [5.619, 9.375, 23.1], [8.024, 2.476, 20.688], [5.453, 3.348, 16.359], [2.845, 4.124, 24.848], [9.396, 2.368, 24.492], [0.359, 5.869, 23.092], [1.626, 0.332, 21.042], [8.099, 7.623, 24.865], [6.73, 4.123, 23.391], [0.041, 4.119, 24.909], [7.164, 0.956, 15.038], [2.892, 2.37, 22.891], [5.586, 10.389, 17.505], [2.845, 7.624, 24.842], [7.579, 8.472, 18.828], [7.643, 9.195, 20.763], [1.612, 7.686, 21.311], [9.394, 5.868, 24.491], [1.645, 2.468, 13.87], [8.098, 4.122, 24.865], [8.148, 9.38, 22.909], [0.719, 6.008, 20.825], [0.046, 0.62, 24.912], [10.448, 8.667, 18.143], [6.734, 0.624, 23.394], [6.808, 8.116, 16.417], [5.618, 2.373, 23.101], [6.729, 7.624, 23.392], [1.431, 5.968, 19.058], [3.892, 3.519, 17.01], [0.565, 0.965, 17.62], [9.333, 6.368, 20.339], [0.162, 5.703, 16.128], [7.709, 8.944, 13.93], [4.522, 7.074, 19.353], [10.42, 2.59, 18.307], [10.146, 1.122, 14.889], [1.632, 6.536, 16.528], [2.263, 4.079, 13.688], [9.132, 6.003, 17.544], [3.213, 4.468, 15.115], [6.817, 9.593, 15.202], [1.833, 9.524, 16.266], [3.232, 8.964, 15.2], [2.684, 2.26, 16.374], [8.73, 1.145, 15.853], [8.544, 5.441, 19.117], [6.832, 5.626, 19.01], [1.656, 5.188, 12.256], [0.256, 4.066, 17.15], [4.004, 8.088, 16.818], [5.086, 9.344, 14.704], [3.641, 5.172, 17.654], [9.699, 7.12, 15.533], [9.537, 9.423, 20.537], [0.561, 4.865, 14.598], [2.867, 0.042, 14.299], [8.504, 9.957, 16.429], [2.666, 7.709, 14.201]]}, "structure_after_r2SCAN": {"cell_angstrom": [10.5, 10.5, 30.0], "elements": "O O O Si O Si O Si O O O Si Si O Si O Si O O Si O O O Si Si O O O Si Si O Si O Si O Si O Si O Si O O Si O Si O O O O Si O O O O O O O O O O Si O Si O Si O O O O O Si O Hf Hf O Hf O O O O O O Hf O Hf Hf O Hf O Hf O O O O O Hf Hf Hf O O Hf O Hf O O O O Hf Hf O O O Hf O O O Hf O O Hf O O O Hf O O O O O O Hf O Hf O O O Hf O O Hf O O Hf O W O O W O O W O O W O O W O W O Ge Ge O O O O O O O O O O O O", "tags": "111010011010001111101001000000111001010101100100101101010011110010001110222112122122121111221112111212121121212122121122212221212111212212121221111111111111111111111111111111", "positions_angstrom": [[2.638, 5.652, 9.754], [4.086, 1.453, 11.77], [4.558, 0.186, 9.617], [3.048, 6.274, 8.318], [5.718, 6.162, 9.902], [3.704, 4.766, 5.853], [3.866, 1.414, 7.363], [4.602, 0.044, 11.225], [0.68, 9.606, 12.05], [5.513, 8.206, 5.238], [6.472, 5.026, 12.008], [8.765, 9.824, 6.171], [5.03, 0.634, 8.18], [2.208, 0.648, 5.414], [2.05, 9.159, 11.274], [6.133, 10.177, 11.628], [5.679, 7.385, 8.839], [8.511, 8.76, 11.359], [8.531, 1.599, 9.657], [8.962, 6.721, 6.362], [4.028, 6.303, 11.919], [8.94, 5.704, 7.642], [10.147, 10.12, 5.326], [2.544, 6.192, 11.277], [7.987, 1.631, 8.157], [7.657, 6.452, 5.391], [0.04, 3.918, 8.799], [5.44, 9.821, 7.289], [5.764, 9.775, 5.682], [8.961, 4.293, 8.438], [3.557, 9.441, 11.81], [6.909, 8.81, 11.187], [0.925, 1.524, 8.836], [3.611, 1.467, 5.763], [2.461, 5.691, 5.25], [5.589, 6.279, 11.524], [8.666, 0.412, 7.361], [8.967, 2.004, 11.154], [1.766, 6.825, 7.497], [0.893, 10.414, 8.906], [6.324, 6.992, 7.436], [7.873, 4.362, 9.695], [3.87, 2.92, 11.15], [6.371, 1.542, 8.23], [6.106, 6.777, 5.83], [9.147, 0.649, 11.979], [8.414, 3.063, 7.508], [5.112, 5.533, 5.427], [2.092, 9.873, 9.827], [1.471, 6.856, 5.888], [6.479, 8.57, 9.61], [10.071, 9.904, 9.699], [4.819, 0.511, 5.086], [3.636, 3.748, 12.542], [8.879, 8.308, 6.767], [5.308, 3.35, 10.458], [3.632, 4.993, 7.473], [3.628, 3.132, 5.44], [1.819, 7.593, 11.14], [10.44, 2.712, 11.066], [9.742, 9.81, 11.297], [6.268, 7.622, 12.065], [1.202, 9.896, 5.833], [1.726, 8.403, 5.353], [6.831, 3.894, 10.899], [1.096, 9.805, 7.437], [4.09, 7.516, 8.516], [7.354, 10.024, 5.354], [7.731, 2.843, 11.758], [2.477, 3.036, 10.258], [0.901, 2.864, 9.746], [10.402, 6.494, 5.62], [4.201, 9.422, 24.586], [9.458, 9.417, 24.598], [5.348, 0.669, 25.02], [3.254, 9.675, 20.924], [8.86, 2.435, 17.236], [0.422, 2.417, 23.202], [9.766, 1.586, 19.818], [5.673, 5.921, 23.201], [5.344, 4.172, 25.015], [3.992, 1.136, 20.708], [4.197, 5.918, 24.585], [8.204, 2.417, 23.015], [8.85, 8.237, 17.291], [1.539, 0.669, 23.484], [6.972, 4.178, 21.36], [0.449, 10.21, 19.493], [1.525, 2.991, 19.198], [5.737, 5.78, 20.736], [0.424, 9.419, 23.203], [8.199, 5.921, 23.014], [2.406, 9.104, 19.224], [1.489, 4.19, 21.42], [4.252, 4.441, 20.768], [1.534, 7.668, 23.48], [5.405, 1.108, 19.194], [3.007, 2.988, 20.695], [6.659, 7.556, 21.406], [2.908, 0.674, 24.959], [1.475, 1.039, 15.573], [0.101, 7.663, 25.013], [2.819, 7.13, 18.332], [5.343, 7.669, 25.017], [9.227, 3.906, 19.544], [7.106, 0.694, 21.287], [8.162, 0.669, 24.977], [5.624, 8.56, 18.222], [4.198, 2.418, 24.588], [6.92, 2.28, 19.252], [2.947, 5.915, 22.996], [5.298, 9.617, 19.997], [1.535, 4.167, 23.481], [2.952, 9.43, 22.998], [4.128, 2.667, 18.658], [5.679, 9.422, 23.206], [8.049, 2.523, 20.79], [5.445, 3.424, 16.34], [2.904, 4.17, 24.954], [9.456, 2.415, 24.598], [0.419, 5.916, 23.198], [1.627, 0.344, 21.138], [8.158, 7.67, 24.971], [6.789, 4.17, 23.497], [0.101, 4.166, 25.016], [7.122, 1.121, 15.159], [2.951, 2.417, 22.997], [5.578, 10.465, 17.56], [2.905, 7.671, 24.949], [7.574, 8.535, 18.913], [7.645, 9.261, 20.864], [1.715, 7.75, 21.404], [9.453, 5.915, 24.597], [1.595, 2.586, 13.937], [8.158, 4.168, 24.971], [8.208, 9.427, 23.015], [0.804, 6.066, 20.939], [0.105, 0.666, 25.018], [10.417, 8.815, 18.177], [6.793, 0.67, 23.5], [6.789, 8.238, 16.466], [5.678, 2.419, 23.207], [6.788, 7.67, 23.498], [1.508, 5.999, 19.175], [3.908, 3.611, 17.036], [0.574, 1.094, 17.686], [9.421, 6.459, 20.458], [0.128, 5.82, 16.187], [7.632, 9.145, 13.997], [4.548, 7.132, 19.417], [10.434, 2.706, 18.389], [10.094, 1.251, 14.991], [1.575, 6.672, 16.637], [2.244, 4.182, 13.71], [9.176, 6.142, 17.674], [3.233, 4.564, 15.109], [6.758, 9.755, 15.305], [1.822, 9.665, 16.366], [3.184, 9.078, 15.278], [2.666, 2.378, 16.423], [8.69, 1.281, 15.97], [8.608, 5.546, 19.238], [6.892, 5.689, 19.127], [1.631, 5.282, 12.265], [0.237, 4.183, 17.223], [3.982, 8.2, 16.885], [5.028, 9.524, 14.803], [3.68, 5.278, 17.646], [9.648, 7.221, 15.603], [9.529, 9.523, 20.597], [0.594, 5.005, 14.657], [2.799, 0.138, 14.343], [8.44, 10.101, 16.546], [2.613, 7.825, 14.274]]}, "run_times": ["melt and quench of 2 cells with the learned potential PET-MAD, 64 runs (174 atoms): 2,269 to 6,109 s each on 4 vCPUs (AMD EPYC, Intel Xeon).", "r²SCAN relaxation, 127 runs (174 atoms): 127 to 1,361 s each on 16 vCPUs (AMD EPYC, Intel Xeon).", "HSE06 single point, 4 runs (174 atoms): 421 to 807 s each on 16 vCPUs (AMD EPYC, Intel Xeon)."]}